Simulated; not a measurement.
{"material": "amorphous In₉₅Sn₅ oxide", "family": "amorphous oxide semiconductors", "design": {"base": "In", "second": "Sn", "second_percent": 5, "third": null, "third_percent": 0, "fourth": null, "fourth_percent": 0}, "nominal_atomic_percent": {"In": 37.62, "O": 60.4, "Sn": 1.98}, "method": "One cell of this glass, which learned potentials quenched from the melt and DFT then relaxed. One cell's values scatter about the glass's. Springs kept the hot anions from pairing. So fast a quench leaves more disorder than a real glass has, and the composition may really crystallise or unmix. VASP then calculated the cells in r²SCAN+rVV10 at one k-point, without spin. A cell counts as relaxed if no force is over 0.15 eV/Å. A learned potential proposes how the ions follow a strain or a field, and directions in which it slides are pinned. That can leave one cell's modulus a fifth too high. The moduli are Voigt's averages, an upper bound. Neighbours are counted within 1.32 times the cation's usual distance to its three nearest anions, and their means are over the cations. The mean bond length averages each kind of bond's median. The formation energy is from the elements' crystals and molecules, whose runs had their own cutoff and k-meshes, with no correction. The electrons' responses are plain r²SCAN's. The spectrum is of independent electrons on a finer mesh, with the empty bands raised by HSE06's shift. Tauc's line is fitted where α is 30,000 to 200,000 per cm, and no gap is given where it ends well below the cells' lowest transitions. The index is at 633 nm, from ε∞ in a finite field, with that spectrum's dispersion.", "check_against_measurements": {"summary": "Against measurements on dense films and bulk glasses of oxides and oxynitrides, this method's mean error, and its root-mean-square error in a change, were: density 1% low and 5% (45 cases); Young's modulus 18% low and 21% (29 cases); index 1% high and 3% (34 cases); dielectric constant κ 3% low and 37% (76 cases); Tauc gap 13% low and 23% (31 cases, and 1 with no value). Over amorphous materials of all sorts, they were 1% high and 2% for 50 bond lengths, and 1% high and 13% for 53 coordination numbers. No formation energy or thermal conductivity was compared.", "properties": {"density": {"bar": "met", "least_change_taken_as_resolved": "12%"}, "Young's modulus": {"bar": "missed, with an error in a change of 21% (23% among films), against a bar of 11% and 64% for predicting no change", "least_change_taken_as_resolved": "26%"}, "refractive index": {"bar": "missed, with an error in a change of 4.1% among films, against a bar of 3.5% and 19% for predicting no change", "least_change_taken_as_resolved": "7%"}, "dielectric constant κ": {"bar": "missed, with an error in a change of 37% (45% among films), against a bar of 15% and 90% for predicting no change", "least_change_taken_as_resolved": "57%"}, "mean bond length": {"bar": "missed, with an error in a change of 2.7% among films, against a bar of 2% and 22% for predicting no change", "least_change_taken_as_resolved": "4%"}, "mean coordination number": {"bar": "missed, with an error in a change of 13% (15% among films), against a bar of 10% and 69% for predicting no change", "least_change_taken_as_resolved": "17%"}}}, "atoms_in_the_cell": {"In": 38, "O": 61, "Sn": 2}, "density_g_per_cm3": 6.976, "youngs_modulus_gpa": 127.714, "mean_coordination": 5.7, "mean_bond_length_angstrom": 2.161, "formation_energy_ev_per_atom": -1.785, "bulk_modulus_gpa": 125.213, "shear_modulus_gpa": 48.013, "failures": [], "structure_from_the_learned_potential": {"cubic_cell_side_angstrom": 11.006, "positions_angstrom": {"In": [[6.517, 1.947, 2.549], [0.118, 8.369, 9.278], [1.436, 0.038, 4.596], [7.49, 6.939, 3.053], [3.178, 3.592, 0.162], [9.272, 3.0, 0.333], [7.758, 9.629, 8.24], [1.394, 5.6, 5.91], [10.021, 5.338, 3.357], [8.142, 2.611, 8.203], [2.895, 6.212, 9.505], [4.506, 0.534, 6.922], [6.949, 4.11, 5.545], [9.392, 10.841, 10.766], [4.454, 9.392, 9.814], [6.044, 5.938, 8.484], [4.17, 9.23, 3.882], [8.457, 7.289, 10.931], [10.665, 0.546, 7.649], [2.206, 0.683, 9.709], [9.209, 6.108, 7.761], [2.686, 5.863, 2.643], [0.572, 8.691, 2.109], [0.749, 3.741, 8.544], [0.924, 2.567, 2.337], [6.719, 8.363, 5.817], [7.639, 0.557, 5.653], [3.654, 3.031, 4.2], [10.382, 8.531, 5.501], [0.133, 5.888, 0.521], [6.469, 4.296, 0.575], [9.616, 0.189, 2.85], [5.171, 7.074, 0.818], [6.429, 9.923, 1.851], [3.305, 0.385, 1.726], [2.545, 8.851, 6.811], [5.923, 1.241, 10.309], [4.635, 6.239, 5.123]], "O": [[6.888, 5.972, 10.396], [5.026, 1.856, 8.506], [1.995, 1.719, 0.668], [9.138, 6.24, 1.619], [7.762, 0.568, 3.614], [10.671, 4.756, 6.924], [6.292, 10.263, 9.541], [8.78, 0.481, 8.777], [3.427, 5.91, 0.631], [6.796, 2.253, 6.55], [0.826, 7.881, 0.18], [3.307, 10.394, 5.414], [6.706, 6.236, 4.964], [3.962, 0.254, 10.744], [9.936, 6.294, 9.772], [3.64, 2.324, 6.198], [10.191, 1.298, 1.122], [8.876, 3.968, 4.637], [10.298, 7.781, 7.429], [2.707, 3.819, 2.267], [5.059, 0.223, 2.839], [5.157, 4.881, 6.813], [2.424, 4.928, 7.637], [2.476, 1.483, 3.462], [0.578, 4.267, 4.384], [0.688, 10.189, 6.438], [4.512, 8.055, 6.08], [7.747, 4.682, 7.622], [7.303, 7.531, 7.709], [7.368, 2.848, 10.134], [8.566, 9.635, 6.144], [1.454, 4.81, 10.291], [2.313, 9.82, 2.747], [9.294, 1.631, 6.441], [5.693, 3.203, 4.008], [0.75, 6.588, 2.562], [6.178, 10.368, 6.603], [2.011, 7.832, 8.563], [0.386, 10.667, 9.479], [6.033, 5.677, 2.098], [1.43, 7.597, 5.454], [3.078, 5.017, 4.677], [5.084, 2.675, 0.813], [2.507, 2.633, 9.132], [6.352, 8.818, 3.783], [7.138, 8.103, 1.266], [7.322, 0.509, 0.85], [0.747, 2.24, 6.922], [10.696, 4.065, 1.57], [7.867, 3.364, 1.814], [9.267, 7.1, 4.331], [4.038, 7.254, 3.302], [9.755, 9.619, 1.448], [10.862, 9.772, 3.854], [3.277, 10.359, 8.259], [10.001, 2.961, 9.355], [4.625, 9.057, 0.957], [9.066, 8.957, 9.794], [4.468, 4.568, 9.496], [10.859, 1.578, 3.986], [4.702, 7.36, 9.513]], "Sn": [[10.449, 3.017, 5.513], [3.968, 3.477, 7.829]]}}, "structure_relaxed_by_dft": {"cubic_cell_side_angstrom": 10.99, "positions_angstrom": {"In": [[6.482, 2.01, 2.534], [0.131, 8.342, 9.256], [1.435, 0.032, 4.599], [7.485, 6.921, 3.004], [3.161, 3.556, 0.182], [9.229, 3.019, 0.326], [7.747, 9.615, 8.213], [1.383, 5.608, 5.945], [9.989, 5.312, 3.345], [8.113, 2.595, 8.169], [2.9, 6.213, 9.555], [4.542, 0.546, 6.913], [6.946, 4.095, 5.529], [9.385, 10.836, 10.737], [4.469, 9.38, 9.835], [6.026, 5.956, 8.474], [4.165, 9.204, 3.901], [8.414, 7.304, 10.898], [10.649, 0.533, 7.627], [2.211, 0.668, 9.678], [9.188, 6.068, 7.793], [2.595, 5.803, 2.702], [0.554, 8.681, 2.11], [0.749, 3.726, 8.551], [0.903, 2.517, 2.293], [6.74, 8.322, 5.78], [7.64, 0.535, 5.613], [3.621, 2.99, 4.2], [10.375, 8.498, 5.487], [0.139, 5.891, 0.525], [6.419, 4.336, 0.477], [9.606, 0.201, 2.839], [4.978, 7.163, 1.071], [6.486, 9.962, 1.904], [3.328, 0.318, 1.713], [2.563, 8.851, 6.811], [5.926, 1.24, 10.293], [4.634, 6.195, 5.093]], "O": [[7.113, 5.837, 10.216], [5.041, 1.878, 8.492], [1.993, 1.659, 0.659], [9.118, 6.268, 1.604], [7.732, 0.563, 3.565], [10.655, 4.729, 6.929], [6.287, 10.252, 9.51], [8.767, 0.481, 8.747], [3.34, 5.917, 0.692], [6.76, 2.212, 6.5], [0.867, 7.891, 0.186], [3.319, 10.394, 5.418], [6.695, 6.216, 4.916], [3.981, 0.277, 10.704], [9.982, 6.328, 9.76], [3.628, 2.324, 6.201], [10.178, 1.319, 1.118], [8.866, 3.943, 4.615], [10.309, 7.719, 7.403], [2.673, 3.778, 2.27], [5.076, 0.294, 2.854], [5.143, 4.892, 6.822], [2.424, 4.93, 7.661], [2.461, 1.448, 3.443], [0.584, 4.284, 4.389], [0.695, 10.153, 6.435], [4.508, 8.03, 6.016], [7.744, 4.642, 7.543], [7.291, 7.516, 7.685], [7.351, 2.833, 10.094], [8.579, 9.61, 6.122], [1.453, 4.78, 10.301], [2.305, 9.78, 2.778], [9.278, 1.63, 6.415], [5.655, 3.253, 4.006], [0.701, 6.59, 2.578], [6.182, 10.32, 6.573], [2.049, 7.819, 8.563], [0.387, 10.636, 9.464], [6.028, 5.675, 2.038], [1.456, 7.593, 5.442], [3.057, 4.993, 4.695], [5.075, 2.687, 0.807], [2.512, 2.625, 9.128], [6.34, 8.802, 3.76], [7.052, 8.105, 1.228], [7.35, 0.524, 0.823], [0.758, 2.223, 6.916], [10.667, 4.065, 1.575], [7.818, 3.418, 1.783], [9.238, 7.087, 4.319], [4.02, 7.225, 3.243], [9.718, 9.607, 1.437], [10.833, 9.76, 3.851], [3.303, 10.338, 8.249], [9.978, 2.956, 9.343], [4.574, 9.178, 1.056], [9.06, 8.95, 9.762], [4.478, 4.575, 9.53], [10.836, 1.582, 3.985], [4.737, 7.343, 9.645]], "Sn": [[10.448, 3.016, 5.506], [3.964, 3.483, 7.834]]}}, "run_times": ["melt and quench on the learned potential PET-MAD-S 1.6 (with VASP's single points, to correct its pressure), 6 runs (101 atoms): 2,292 to 5,019 s each on 16 vCPUs (AMD EPYC, Intel Xeon).", "r²SCAN+rVV10 relaxation in VASP, 6 runs (101 atoms): 557 to 6,739 s each on 16 vCPUs (AMD EPYC, Intel Xeon).", "r²SCAN response to a field in VASP, 4 runs (101 atoms): 1,258 to 3,520 s each on 16 vCPUs (AMD EPYC, Intel Xeon).", "r²SCAN+rVV10 force constants in VASP, 4 runs (101 atoms): 861 to 2,248 s each on 16 vCPUs (AMD EPYC, Intel Xeon).", "r²SCAN+rVV10 elastic constants in VASP, 6 runs (101 atoms): 1,293 to 2,794 s each on 16 vCPUs (AMD EPYC, Intel Xeon).", "HSE06 levels in VASP, 4 runs (101 atoms): 286 to 880 s each on 16 vCPUs (AMD EPYC, Intel Xeon).", "r²SCAN optical spectrum in VASP, 4 runs (101 atoms): 1,101 to 2,159 s each on 16 vCPUs (AMD EPYC, Intel Xeon)."]}